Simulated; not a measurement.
{"formula": "MgCdSe2", "space_group": "Pc", "property": "band gap under pressure", "method": {"name": "r²SCAN+rVV10, from cells of slightly less and more volume with the shape and atoms relaxed, at 0 K", "program": "dft", "known_error": "In our tests of r²SCAN on nine mostly stiff crystals without moments, the gap's dE/d ln V was on average 1.0 eV from the measured one and its dE/dP 7 meV per GPa, though a soft crystal's error per GPa can be many times that."}, "notes": ["The remaining notes are on the crystal's structure and ground state.", "The gap in r²SCAN+rVV10 is typically 20 to 30% too narrow, by our tests."], "caution": "The crystal's structure or ground state is in some doubt; see the notes after the results.", "values": {"gap_slope_with_pressure_meV_per_GPa": 57.9, "gap_slope_with_log_volume_eV": -2.57, "least_direct_gap_slope_with_log_volume_eV": -2.57, "hydrostatic_bulk_modulus_GPa": 44.3}, "structure": {"cell": {"a": 4.043, "b": 7.609, "c": 7.415, "beta": 114.36}, "sites": [["Mg", "2a", 0, 0.1234, 0], ["Cd", "2a", 0.3082, 0.4122, 0.5882], ["Se", "2a", 0.3244, 0.108, 0.7641], ["Se", "2a", 0.8997, 0.382, 0.2037]], "relaxed_in": "r²SCAN+rVV10", "starting_structure": "a calculated one from the Alexandria database"}, "ground_state": {"method": "r²SCAN+rVV10", "program": "dft", "energy_above_hull_meV_per_atom": 67, "band_gap_eV": 1.81, "magnetic_order": "none"}, "notes_on_the_results": {"notes": ["With 2% less and more volume (steps of 0.02 in ln V), and the shape and atoms relaxed, the pressure changes by +0.91 and −0.87 GPa, which is a bulk modulus of 44.3 GPa. Each 1% of volume changes a by 0.39%, b by 0.49% and c by 0.25%, and the angles too.", "The r²SCAN+rVV10 gap changes by +52 meV when squeezed and by −51 meV when stretched, so dE/d ln V is −2.57 eV and dE/dP is 57.9 meV per GPa.", "The gap stays direct, so the least direct gap has nearly the same slope.", "The remaining notes are on the crystal's structure and ground state.", "Another structure of this formula, one built by analogy in space group P-4m2, lies 53 meV per atom below the crystal."]}, "run_times": {"this_property": ["r²SCAN+rVV10 relaxation in a fixed cell, 7 runs (8 atoms, 200 k-points): from 19 s (1 step) to 52 s (4 steps) on 16 vCPUs (Intel Xeon), summing to 3.6 min.", "r²SCAN+rVV10 single point with band energies, 3 runs (8 atoms, 54 k-points, bands at 57 k-points): 30 to 31 s each on 4 vCPUs (Intel Xeon), summing to 92 s.", "Together these used 64 vCPU-minutes."]}}